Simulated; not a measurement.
{"formula": "MgHf2Al3", "space_group": "P6_3/mmc", "property": "Bader charges", "method": {"name": "r²SCAN, with Bader's analysis of the density", "program": "our DFT code", "known_error": "In our tests on over 100 crystals, our DFT code's and VASP's mean charges of an element differed by 0.01 e in the median, and by about 0.3 e at most, in perchlorates, where our DFT code's match a calculation with all the electrons."}, "notes": ["A Bader charge is not an oxidation state: in a salt it's usually smaller, and in an alloy it also counts how the atoms share the space.", "Our own script averages the atoms' charges, and gives any maximum of the density on a bond between two like atoms of a non-metal or metalloid to those atoms.", "Electrons between the atoms, as in an electride, count as an atom's unless the density has a maximum there.", "The values leave out spin–orbit coupling."], "caution": "The crystal's structure or ground state is in some doubt; see the notes after the results.", "structure": {"cell": {"a": 5.358, "c": 8.667}, "sites": [["Mg", "2a", 0, 0, 0], ["Hf", "4f", "1/3", "2/3", 0.0652], ["Al", "6h", 0.8271, 0.6542, 0.25]], "relaxed_in": "r²SCAN", "starting_structure": "a calculated one from the Alexandria database"}, "values": {"mean_charges_e": {"Mg": 1.52, "Hf": 0.71, "Al": -0.98}, "mean_basin_volumes_Å3": {"Mg": 5.5, "Hf": 19.6, "Al": 21.0}}, "ground_state": {"method": "r²SCAN", "program": "our DFT code", "energy_above_hull_meV_per_atom": 67, "magnetic_order": "ferromagnetic", "kind_of_order_is_decided_in_this_method": false}, "notes_on_the_results": {"notes": ["The remaining notes are on the crystal's structure and ground state.", "The magnetic order is undecided, since the lowest states are too close to rank with confidence. DFT often gives a metal weak moments that the real one lacks, so this one's may not be real."]}, "run_times": {"this_property": ["Our DFT code, r²SCAN single point with Bader charges, 2 runs (12 atoms, 486 k-points, spin-polarised): 26 to 29 s each on 16 vCPUs (AMD EPYC)."]}}